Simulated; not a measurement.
{"formula": "LiY2Te3", "space_group": "Immm", "property": "plasma frequency and Fermi velocity", "method": {"name": "r²SCAN+rVV10", "program": "The DFT code and BoltzTraP2 26.3.1", "known_error": "In our tests on 28 metals, its plasma frequencies missed the measured ones by 13% in the median and were mostly too high, most of all in the magnets Fe and FeSn, at 1.7 and 2.6 times the measured."}, "notes": ["BoltzTraP2 interpolated the bands from 192 irreducible k-points. The sums over the Fermi surface are at 300 K, without spin–orbit coupling. The plasma frequency is Drude's, unscreened. All electrons are taken to have one mean free path λ, which isn't calculated. Correlations that make electrons heavier are left out."], "structure": {"cell": {"a": 4.292, "b": 6.114, "c": 12.947}, "sites": [["Li", "2a", 0, 0, 0], ["Y", "4i", 0, 0, 0.3321], ["Te", "2d", 0.5, 0, 0.5], ["Te", "4j", 0.5, 0, 0.1602]], "relaxed_in": "r²SCAN+rVV10", "starting_structure": "a calculated one from the Alexandria database"}, "values": {"plasma_frequency_eV": 3.36, "rms_fermi_velocity_1e5_m_per_s": 6.02, "resistivity_times_mean_free_path_1e-16_ohm_m2": 27.1, "lowest_plasma_frequency_eV": 2.79, "highest_plasma_frequency_eV": 3.64, "resistivity_times_mean_free_path_along_best_axis_1e-16_ohm_m2": 22.4, "resistivity_times_mean_free_path_along_worst_axis_1e-16_ohm_m2": 35.9}, "ground_state": {"method": "r²SCAN+rVV10", "program": "dft", "energy_above_hull_meV_per_atom": 7, "magnetic_order": "none"}, "notes_on_the_results": {"notes": ["The plasma frequency is 3.64 eV along a, 3.58 along b and 2.79 along c, with a root mean square of 3.36. On their own k-mesh, these sums have 0.34 states per eV and atom at the Fermi level.", "The resistivity times λ is 22.4 × 10⁻¹⁶ Ω m² along a, 26.1 along b and 35.9 along c, with a harmonic mean of 27.1."]}, "run_times": {"this_property": ["r²SCAN+rVV10 single point with band energies (6 atoms, 243 k-points, bands at 93 k-points): 23 s on 4 vCPUs (Intel Xeon).", "r²SCAN+rVV10 single point with band energies, 2 runs (6 atoms, 243 k-points): 6 s (bands at 192 k-points) and 7 s (bands at 320 k-points) on 16 vCPUs (Intel Xeon).", "BoltzTraP2, band interpolation and Boltzmann transport, 2 runs (6 atoms, 3 bands): 4 s (93 irreducible k-points) and 4 s (192 irreducible k-points) on 4 vCPUs (Intel Xeon).", "Together these used 5.5 vCPU-minutes."]}}